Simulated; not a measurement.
{"series": "Capture at the levels of Be_Ga–Mg_Ga in β-Ga₂O₃", "what_changes": "the charge", "about": "These values are gathered from the members' own records, and the series may have further members that aren't given here. A pair of members is compared in the methods that have both. The methods disagree on it if two put it in opposite orders, each by more than any stated margin, and it's otherwise too close to tell if one is within that margin. Signs are counted likewise. A percentage is null where the mean size is within the margin. Agreement between methods doesn't show that they're right.", "quantities": [{"quantity": "the level above the valence band, in eV", "methods_and_checks": ["DFT, in supercells of 120 to 224 sites, with the screened hybrid HSE06, r²SCAN with 1/ε∞ of exact exchange (DD-r²SCAN), the middle-range hybrid HISS and plain r²SCAN. Each has its own band edges and its own curves, along the line between the two charges' minima. A small v is a vacancy. HSE06's levels passed their lab check, missing 55 measured ones, mostly in Si, Ge and GaN, by 0.13 eV on average (10% of the gap), while HISS's and r²SCAN's failed it. HSE06's differences within a host missed by 0.14 eV, nearly their own mean size, its only three in oxides were about 0.4 eV too shallow, and no gate oxide or silicon nitride was checked."], "members": [{"member": "(+1/0)", "note": "It lies on site 1 of Ga's 2 kinds (4 O at a mean 1.84 Å in the crystal) and site 2 of Ga's 2 kinds (6 O at a mean 2.00 Å in the crystal). Its own record has further notes. Its +1 is a form that was reached from a neighbouring charge, 0.25 eV (6% of the gap) under the search's, and other members may have such a form uncounted. It's outside the gap in r²SCAN.", "HSE06": 0.85, "DD-r²SCAN": 1.56, "HISS": 1.45}, {"member": "(0/-1)", "note": "It lies on site 1 of Ga's 2 kinds (4 O at a mean 1.84 Å in the crystal) and site 2 of Ga's 2 kinds (6 O at a mean 2.00 Å in the crystal). Its own record has further notes.", "HSE06": 1.44, "DD-r²SCAN": 1.9, "HISS": 2.02, "r²SCAN": 0.23}, {"member": "(-1/-2)", "note": "It lies on site 1 of Ga's 2 kinds (4 O at a mean 1.84 Å in the crystal) and site 2 of Ga's 2 kinds (6 O at a mean 2.00 Å in the crystal). Its own record has further notes.", "HSE06": 1.62, "DD-r²SCAN": 2.42, "HISS": 2.23, "r²SCAN": 0.89}], "agreement": {"margin": 0.03, "all methods": {"on_each_member's_sign": {"agree": 3, "disagree": 0}, "on_each_pair's_order": {"agree": 3, "disagree": 0}}, "DD-r²SCAN against HSE06": {"on_each_member's_sign": {"agree": 3, "disagree": 0}, "on_each_pair's_order": {"agree": 3, "disagree": 0}, "mean_difference": 0.657, "mean_absolute_difference_as_percent_of_the_mean_size": 50.4, "mean_absolute_difference_in_changes_between_members_as_percent_of_their_mean_size": 44.2}, "HISS against HSE06": {"on_each_member's_sign": {"agree": 3, "disagree": 0}, "on_each_pair's_order": {"agree": 3, "disagree": 0}, "mean_difference": 0.597, "mean_absolute_difference_as_percent_of_the_mean_size": 45.8, "mean_absolute_difference_in_changes_between_members_as_percent_of_their_mean_size": 3.9}, "r²SCAN against HSE06": {"on_each_member's_sign": {"disagree": 0}, "on_each_pair's_order": {"disagree": 0}, "mean_difference": -0.97, "mean_absolute_difference_as_percent_of_the_mean_size": 63.4, "mean_absolute_difference_in_changes_between_members_as_percent_of_their_mean_size": 266.7}}}, {"quantity": "the mean of the two charges' relaxation energies, in eV", "methods_and_checks": ["DFT, in supercells of 120 to 224 sites, with the screened hybrid HSE06, r²SCAN with 1/ε∞ of exact exchange (DD-r²SCAN), the middle-range hybrid HISS and plain r²SCAN. Each has its own band edges and its own curves, along the line between the two charges' minima. A small v is a vacancy. These missed their lab check: 20 in HSE06, mostly in GaN, were too large by 0.17 eV on average (53% of their mean), as an offset and not a factor, though changes within a host were good to 28%."], "members": [{"member": "(+1/0)", "note": "It lies on site 1 of Ga's 2 kinds (4 O at a mean 1.84 Å in the crystal) and site 2 of Ga's 2 kinds (6 O at a mean 2.00 Å in the crystal). Its own record has further notes. Its +1 is a form that was reached from a neighbouring charge, 0.25 eV (6% of the gap) under the search's, and other members may have such a form uncounted. HSE06's rests on an extended curve.", "HSE06": 1.78, "DD-r²SCAN": 1.73, "HISS": 1.87}, {"member": "(0/-1)", "note": "It lies on site 1 of Ga's 2 kinds (4 O at a mean 1.84 Å in the crystal) and site 2 of Ga's 2 kinds (6 O at a mean 2.00 Å in the crystal). Its own record has further notes. HSE06's, DD-r²SCAN's, HISS's and r²SCAN's rest on an extended curve.", "HSE06": 3.46, "DD-r²SCAN": 3.9, "HISS": 4.32, "r²SCAN": 2.5}, {"member": "(-1/-2)", "note": "It lies on site 1 of Ga's 2 kinds (4 O at a mean 1.84 Å in the crystal) and site 2 of Ga's 2 kinds (6 O at a mean 2.00 Å in the crystal). Its own record has further notes.", "HSE06": 1.19, "DD-r²SCAN": 1.4, "HISS": 1.47, "r²SCAN": 0.8}], "agreement": {"margin": 0.03, "all methods": {"on_each_member's_sign": {"agree": 3, "disagree": 0}, "on_each_pair's_order": {"agree": 3, "disagree": 0}}, "DD-r²SCAN against HSE06": {"on_each_member's_sign": {"agree": 3, "disagree": 0}, "on_each_pair's_order": {"agree": 3, "disagree": 0}, "mean_difference": 0.2, "mean_absolute_difference_as_percent_of_the_mean_size": 10.9, "mean_absolute_difference_in_changes_between_members_as_percent_of_their_mean_size": 21.6}, "HISS against HSE06": {"on_each_member's_sign": {"agree": 3, "disagree": 0}, "on_each_pair's_order": {"agree": 3, "disagree": 0}, "mean_difference": 0.41, "mean_absolute_difference_as_percent_of_the_mean_size": 19.1, "mean_absolute_difference_in_changes_between_members_as_percent_of_their_mean_size": 33.9}, "r²SCAN against HSE06": {"on_each_member's_sign": {"disagree": 0}, "on_each_pair's_order": {"disagree": 0}, "mean_difference": -0.675, "mean_absolute_difference_as_percent_of_the_mean_size": 29.0, "mean_absolute_difference_in_changes_between_members_as_percent_of_their_mean_size": 25.1}}}, {"quantity": "the classical barrier to capturing an electron, in eV, where the level is in the gap and the curves give one under 2.5", "methods_and_checks": ["DFT, in supercells of 120 to 224 sites, with the screened hybrid HSE06, r²SCAN with 1/ε∞ of exact exchange (DD-r²SCAN), the middle-range hybrid HISS and plain r²SCAN. Each has its own band edges and its own curves, along the line between the two charges' minima. A small v is a vacancy. These missed their lab check: half of 16 in HSE06 were 0.12 to 2.3 eV where the measured activation energy is under 0.09, so a high one doesn't show that the real capture is slow."], "members": [{"member": "(+1/0)", "note": "It lies on site 1 of Ga's 2 kinds (4 O at a mean 1.84 Å in the crystal) and site 2 of Ga's 2 kinds (6 O at a mean 2.00 Å in the crystal). Its own record has further notes. Its +1 is a form that was reached from a neighbouring charge, 0.25 eV (6% of the gap) under the search's, and other members may have such a form uncounted."}, {"member": "(0/-1)", "note": "It lies on site 1 of Ga's 2 kinds (4 O at a mean 1.84 Å in the crystal) and site 2 of Ga's 2 kinds (6 O at a mean 2.00 Å in the crystal). Its own record has further notes. DD-r²SCAN's and HISS's rest on an extended curve."}, {"member": "(-1/-2)", "note": "It lies on site 1 of Ga's 2 kinds (4 O at a mean 1.84 Å in the crystal) and site 2 of Ga's 2 kinds (6 O at a mean 2.00 Å in the crystal). Its own record has further notes."}]}, {"quantity": "the classical barrier to capturing a hole, in eV, where the level is in the gap and the curves give one under 2.5", "methods_and_checks": ["DFT, in supercells of 120 to 224 sites, with the screened hybrid HSE06, r²SCAN with 1/ε∞ of exact exchange (DD-r²SCAN), the middle-range hybrid HISS and plain r²SCAN. Each has its own band edges and its own curves, along the line between the two charges' minima. A small v is a vacancy. These missed their lab check: half of 16 in HSE06 were 0.12 to 2.3 eV where the measured activation energy is under 0.09, so a high one doesn't show that the real capture is slow."], "members": [{"member": "(+1/0)", "note": "It lies on site 1 of Ga's 2 kinds (4 O at a mean 1.84 Å in the crystal) and site 2 of Ga's 2 kinds (6 O at a mean 2.00 Å in the crystal). Its own record has further notes. Its +1 is a form that was reached from a neighbouring charge, 0.25 eV (6% of the gap) under the search's, and other members may have such a form uncounted. HSE06's, DD-r²SCAN's and HISS's rest on an extended curve.", "DD-r²SCAN": 0.0, "HISS": 0.03}, {"member": "(0/-1)", "note": "It lies on site 1 of Ga's 2 kinds (4 O at a mean 1.84 Å in the crystal) and site 2 of Ga's 2 kinds (6 O at a mean 2.00 Å in the crystal). Its own record has further notes."}, {"member": "(-1/-2)", "note": "It lies on site 1 of Ga's 2 kinds (4 O at a mean 1.84 Å in the crystal) and site 2 of Ga's 2 kinds (6 O at a mean 2.00 Å in the crystal). Its own record has further notes. HSE06's, DD-r²SCAN's, HISS's and r²SCAN's rest on an extended curve.", "r²SCAN": 0.06}]}]}